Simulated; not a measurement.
{"material": "amorphous Al₆₃Si₃₇ oxynitride with 50% N", "nominal_atomic_percent": {"Al": 26.83, "N": 28.71, "O": 28.71, "Si": 15.76}, "how_its_cells_were_made": "The learned potential PET-MAD-S 1.6 cooled 6 melts of about 101 atoms (starting temperature 3700 to 4000 K) at 82 to 89 K/ps, with its pressure corrected to DFT's, to 45% of their starting temperature, and then to 300 K in a few ps. VASP, in r²SCAN+rVV10 without spin, then relaxed each glass's atoms and volume at 0 K. Springs kept the hot anions from pairing. So fast a quench leaves more disorder than a real glass has, and the composition may really crystallise or unmix.", "cell": "Number 5 of 6. One cell's values scatter about the glass's.", "atoms_in_the_cell": {"Al": 27, "N": 29, "O": 29, "Si": 16}, "structure": {"method": "A learned potential's quench, last relaxed in r²SCAN+rVV10 by our DFT code.", "cubic_cell_side_angstrom": 10.406, "positions_angstrom": {"Al": [[1.02, 9.42, 0.83], [9.36, 4.96, 1.73], [8.86, 10.07, 3.12], [6.35, 3.26, 2.73], [3.75, 0.36, 1.29], [3.1, 9.4, 8.91], [8.35, 8.39, 8.51], [9.81, 0.57, 8.75], [1.69, 5.03, 6.27], [6.51, 4.9, 8.6], [3.07, 3.37, 2.03], [3.37, 4.3, 8.94], [2.18, 2.02, 5.35], [6.7, 0.59, 4.87], [9.69, 1.58, 5.51], [9.61, 5.53, 9.21], [6.02, 9.52, 10.22], [5.64, 8.89, 2.83], [4.45, 6.01, 2.2], [4.28, 0.99, 4.03], [1.38, 1.14, 2.85], [4.66, 8.19, 5.09], [0.47, 3.12, 0.39], [7.13, 1.07, 8.01], [5.68, 8.01, 7.84], [1.5, 5.7, 3.39], [4.41, 5.82, 6.6]], "N": [[8.14, 6.24, 4.68], [4.61, 8.48, 9.41], [5.53, 6.44, 0.75], [9.17, 3.46, 5.5], [1.9, 2.89, 9.18], [3.1, 5.81, 9.89], [2.44, 10.38, 0.05], [7.52, 5.13, 7.08], [9.75, 7.22, 8.65], [7.33, 7.98, 7.08], [1.83, 8.46, 7.95], [4.81, 4.33, 2.88], [4.03, 2.1, 0.53], [6.18, 0.84, 9.52], [3.58, 0.74, 8.31], [2.57, 5.34, 1.95], [5.32, 9.81, 4.36], [7.33, 8.26, 10.06], [1.55, 2.43, 1.63], [0.46, 9.92, 2.55], [8.31, 6.47, 1.81], [5.23, 6.21, 8.28], [0.29, 5.07, 0.32], [10.05, 4.17, 8.03], [1.35, 7.69, 0.3], [8.47, 0.5, 4.71], [3.21, 2.62, 3.94], [0.09, 1.41, 7.3], [6.8, 2.74, 0.97]], "O": [[8.36, 10.21, 8.18], [7.82, 4.05, 3.22], [3.29, 7.31, 5.89], [1.29, 9.0, 5.24], [5.23, 3.61, 9.14], [3.07, 0.3, 2.88], [7.77, 2.67, 7.84], [2.54, 5.02, 4.66], [7.38, 8.64, 2.95], [4.66, 7.47, 3.28], [5.99, 0.95, 6.6], [9.51, 1.78, 10.04], [8.37, 0.63, 1.74], [3.0, 5.05, 7.4], [5.22, 9.81, 1.4], [10.2, 5.05, 3.39], [9.52, 8.29, 3.8], [3.48, 0.87, 5.71], [4.65, 9.16, 6.84], [5.67, 6.79, 5.68], [9.33, 3.23, 1.43], [0.05, 9.6, 9.69], [7.78, 5.46, 9.84], [0.78, 1.45, 4.51], [1.6, 3.27, 6.42], [4.79, 4.3, 5.72], [1.51, 7.4, 3.23], [5.89, 1.85, 3.8], [0.85, 6.52, 6.12]], "Si": [[0.66, 8.06, 9.14], [8.79, 4.63, 4.36], [3.99, 4.05, 4.37], [1.77, 7.86, 6.35], [8.62, 3.85, 7.06], [4.51, 6.76, 9.78], [8.29, 7.29, 3.3], [8.37, 2.0, 0.92], [4.45, 0.39, 6.95], [0.74, 2.86, 7.82], [5.63, 2.28, 10.24], [2.87, 1.5, 9.67], [1.78, 6.03, 0.54], [7.23, 6.76, 0.47], [0.72, 8.67, 3.74], [7.31, 6.57, 6.17]]}}, "density": {"method": "The volume that VASP's r²SCAN+rVV10 gave after the learned potential's quench.", "known_error": "It was 4% from the measured density (root mean square) in 45 oxide glasses and dense films.", "g_per_cm3": 3.02}, "thermal_conductivity": {"method": "Calculated by the harmonic theory of Allen and Feldman, in r²SCAN+rVV10 without spin, by our plane-wave PAW DFT code. That relaxed the cell's atoms again at its volume, to 0.003 eV/Å, and found its force constants by perturbation theory, at 500 eV and Γ. They were interpolated to 4×4×4 wavevectors, with the long-ranged forces of the Born charges. A mode's diffusivity sums its couplings to the others by the heat flux, and we gave that sum's delta function a Gaussian's standard deviation of 1.6 meV, which is four spacings of the lower half of the modes. The modes have Bose–Einstein statistics, and the structure is frozen at every temperature. Anharmonicity, the long free paths of sound waves, any electrons' heat and a film's interfaces are left out.", "known_error": "It usually reads low, and it failed its check on films. For about 55 bulk oxide glasses at room temperature, it gave a median 0.8 of the measured value, and 0.65 to 1.1 for eight in ten. About a quarter of those were measured as diffusivities, which we multiplied by our own heat capacities. For 19 oxide and nitride films the median was 0.8 too, but that range was 0.5 to 1.6, and it predicted the changes between one laboratory's films no better than assuming none. In–Zn and In–Ga–Zn oxides read 0.45 to 0.75, and no oxide of Hf or Zr could be checked. Other temperatures are nearly unchecked, and the cold values can be much lower still, as Si₃N₄'s was at 100 K.", "cautions": ["Some of these results are doubtful; see the notes after them."], "at_300_k_w_per_m_k": 1.41, "along_x_y_and_z_at_300_k_w_per_m_k": [1.39, 1.33, 1.5], "by_temperature_w_per_m_k": {"100 K": 0.531, "150 K": 0.85, "200 K": 1.09, "250 K": 1.27, "300 K": 1.41, "400 K": 1.58, "500 K": 1.68, "600 K": 1.75}, "notes_on_the_results": {"cautions": ["In this cell, halving or doubling the Gaussian changes the value at 100 K by 13%."]}}, "dielectric_response": {"method": "Perturbation theory in r²SCAN+rVV10 by our DFT code, on a shifted 2×2×2 mesh, with the ions' part from the harmonic modes at Γ. One soft mode can dominate that part in a cell.", "known_error": "These weren't themselves checked against measurements. In 356 oxide cells both constants were a median 2% above those of a method in VASP, whose static constant erred by about 25% against measured oxides. That one was 1.6 to 1.8 times too high for five of nine films with much La or Zr, and only 0.4 to 0.6 of the four highest measured constants, those of Nb₂O₅, SrTa₂O₆, LaLuO₃ and a bismuth borate.", "electronic_dielectric_constant": 3.42, "static_dielectric_constant": 8.63, "mean_born_charges_e": {"Al": 2.75, "N": -2.3, "O": -1.99, "Si": 3.15}}, "run_times": ["r²SCAN+rVV10 relaxation, perturbation theory with a field and Allen–Feldman sums in our DFT code (101 atoms): 343 s on 16 vCPUs (AMD EPYC)."]}